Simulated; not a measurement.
{"formula": "BaZrS3", "space_group": "P6_3/mmc", "property": "effective masses", "method": {"name": "r²SCAN+rVV10 without spin–orbit coupling or phonons, as the bare bands' conductivity masses, averaged over each edge's carriers at 300 K", "program": "The DFT code and BoltzTraP2 26.3.1"}, "notes": ["A carrier's mass is the harmonic mean over directions.", "The distance to the next band is the least at one k-point, among the states within 0.1 eV of the edge.", "A density-of-states mass gives the effective density of states at 300 K, and can lie under the conductivity mass where a band isn't parabolic."], "caution": "Some of these results are doubtful; see the notes after them.", "structure": {"cell": {"a": 6.858, "c": 6.214}, "sites": [["Ba", "2c", "1/3", "2/3", 0.25], ["Zr", "2a", 0, 0, 0], ["S", "6h", 0.8295, 0.659, 0.25]], "relaxed_in": "r²SCAN+rVV10", "starting_structure": "a guess, made by putting other elements into another crystal's structure, and relaxing or resizing it with learned potentials"}, "values": {"electron_mass_mₑ": 0.19, "electron_masses_by_direction_mₑ": {"in the ab plane": 0.17, "along c": 0.26}, "electron_density_of_states_mass_mₑ": 0.16, "effective_density_of_conduction_states_at_300_K_per_cm3": 1.7e+18, "conduction_bottom_at": "Γ", "distance_to_the_next_conduction_band_eV": 1.82, "hole_mass_mₑ": 1.1, "hole_masses_by_direction_mₑ": {"in the ab plane": 0.94, "along c": 1.8}, "hole_density_of_states_mass_mₑ": 1.5, "effective_density_of_valence_states_at_300_K_per_cm3": 4.6e+19, "valence_top_at": "Γ", "distance_to_the_next_valence_band_eV": 0.0}, "ground_state": {"method": "r²SCAN+rVV10", "program": "dft", "energy_above_hull_meV_per_atom": 81, "magnetic_order": "none"}, "notes_on_the_results": {"notes": ["The gap of these bands, 0.18 eV, is well under HSE06's with spin–orbit coupling, 0.61, so a light band's mass is probably too light.", "The remaining notes are on the crystal's structure and ground state.", "The crystal lies 81 meV per atom above another structure of this formula, one from the Materials Project in space group Pnma.", "In r²SCAN+rVV10, a gap as narrow as this crystal's is often half the real one, or less."], "on_the_method": {"known_error": "These bands' gap is far from HSE06's, which our tests don't cover, and a light band's mass can then be off by a factor of two or more."}}, "run_times": {"this_property": ["r²SCAN+rVV10 single point with band energies (10 atoms, 5×5×5 k-mesh, bands at 28 k-points): 15 s on 4 vCPUs (Intel Xeon).", "r²SCAN+rVV10 single point with band energies, 5 runs (10 atoms, 5×5×5 k-mesh): from 8 s (bands at 233 k-points) to 17 s (bands at 320 k-points) on 16 vCPUs (Intel Xeon), summing to 58 s.", "BoltzTraP2, band interpolation and Boltzmann transport (10 atoms, 7 bands, 449 irreducible k-points): 18 s on 4 vCPUs (Intel Xeon).", "Together these used 18 vCPU-minutes."]}}